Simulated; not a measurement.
{"formula": "InGaThCl6", "space_group": "P-31c", "property": "relaxed structure and formation energy", "method": {"name": "r²SCAN+rVV10", "program": "our DFT code"}, "notes": ["A learned potential took the relaxation's first steps, and DFT finished it. No distortion of lower symmetry was looked for, except any that an order of spins or orbitals brings, so the crystal may be unstable against one.", "The values with spin–orbit coupling rest on a further run, with no atom moved. All the others leave it out. In our tests on ThN and ThTe, the coupling raised the formation energy by 0.01 eV per atom in our DFT code, but by 0.06 and 0.03 in VASP.", "The hull is built from a list of measured and predicted phases of these elements, in the same method. Most of those were relaxed by a learned potential and then loosely by DFT, which in a few left the potential's cell as it was.", "In our tests the cohesive energies of Th to Cm missed by up to 1 eV per atom.", "The formation energy is relative to fcc In, α-Ga, fcc Th and Cl₂ molecules.", "Our list of phases has no other structure of this formula, so none was compared.", "Thorium has no stable isotope, so this crystal is radioactive.", "The gap of a halide in r²SCAN+rVV10 is typically 25 to 35% too narrow, by our tests."], "structure": {"cell": {"a": 7.508, "c": 12.189}, "sites": [["In", "2b", 0, 0, 0], ["Ga", "2c", "1/3", "2/3", 0.25], ["Th", "2d", "2/3", "1/3", 0.25], ["Cl", "12i", 0.028, 0.3769, 0.627]], "relaxed_in": "r²SCAN+rVV10", "before_relaxation": {"source": "a calculated one from the Alexandria database", "space_group": "P-31c", "cell": {"a": 7.558, "c": 13.164}, "sites": [["In", "2b", 0, 0, 0], ["Ga", "2c", "1/3", "2/3", 0.25], ["Th", "2d", "2/3", "1/3", 0.25], ["Cl", "12i", 0.0323, 0.3768, 0.6347]]}}, "values": {"formation_energy_eV_per_atom": -1.769, "energy_above_hull_meV_per_atom": 115, "cohesive_energy_eV_per_atom": 3.98, "band_gap_eV": 3.43, "gap_is_direct": true, "least_direct_gap_eV": 3.43, "density_g_per_cm3": 3.51, "volume_Å3_per_atom": 33.06, "magnetic_order": "none", "formation_energy_with_spin_orbit_eV_per_atom": -1.767, "band_gap_with_spin_orbit_eV": 3.36, "least_direct_gap_with_spin_orbit_eV": 3.36, "dimensions_of_bonding": 3, "is_polar": false, "nearest_neighbours_Å": {"Th–Cl": 2.69, "Ga–Cl": 2.97, "In–Cl": 3.14}, "neighbours": {"In": "6 Cl at 3.14 Å [InCl₆ octahedron, angles 82 to 98°]", "Ga": "6 Cl at 2.97 Å [GaCl₆ octahedron, angles 75 to 97°]", "Th": "6 Cl at 2.69 Å [ThCl₆ octahedron, angles 85 to 92°]", "Cl": "1 Th at 2.69 Å, 1 Ga at 2.97 Å and 1 In at 3.14 Å"}, "lowest_mixture_of_other_formulas": [{"formula": "ThCl4", "space_group": "I4_1/a", "share_of_atoms": 0.37, "formation_energy_eV_per_atom": -2.589, "structure_is_from": "the Materials Project"}, {"formula": "In2ThCl6", "space_group": "C2/c", "share_of_atoms": 0.333, "formation_energy_eV_per_atom": -1.902, "structure_is_by_analogy": true}, {"formula": "InGaCl4", "space_group": "P2/c", "share_of_atoms": 0.222, "formation_energy_eV_per_atom": -1.314, "structure_is_by_analogy": true}, {"formula": "Ga", "share_of_atoms": 0.074}], "energy_above_that_mixture_meV_per_atom": 115}, "notes_on_the_results": {"notes": ["Through its 6 Cl, In shares corners with 6 Ga and 6 Th. Through its 6 Cl, Ga shares edges with 3 Th, and corners with 6 In. Through its 6 Cl, Th shares edges with 3 Ga, and corners with 6 In.", "No moments survive from a start with parallel spins.", "The band gap is direct, at Γ."], "on_the_method": {"known_error": "On compounds with a large volume per atom in our tests, it missed measured formation enthalpies by 0.06 eV per atom and volumes by 1.7% on average. Its competing phases and elements may have used any of our builds. Put on one zero, their energies agreed within 0.13 meV per atom in nine of ten, but about one magnetic run in fifty ended in another state."}}, "run_times": {"relaxation_and_ground_state": ["The learned potential PET-MAD, first guess at the structure, which DFT may not use (18 atoms): 10 s on 4 vCPUs (AMD EPYC).", "Our DFT code, r²SCAN+rVV10 single point, 2 runs (18 atoms): 15 s (12 k-points) and 30 s (18 k-points, spin-polarised) on 4 vCPUs (Intel Xeon).", "Our DFT code, r²SCAN+rVV10 relaxation, 3 runs (18 atoms): from 6 s (18 k-points, 2 steps) to 20 s (18 k-points, 7 steps) on 16 vCPUs, summing to 38 s.", "Our DFT code, r²SCAN+rVV10 single point with band energies (18 atoms, 18 k-points, bands at 24 k-points): 13 s on 16 vCPUs (Intel Xeon).", "Our DFT code, r²SCAN+rVV10 single point with band energies (18 atoms, 18 k-points, bands at 3 k-points): 21 s on 4 vCPUs (Intel Xeon).", "Our DFT code, r²SCAN+rVV10+SOC single point with band energies (18 atoms, 12 k-points, bands at 6 k-points): 19 s on 16 vCPUs (Intel Xeon).", "Together these used 24 vCPU-minutes."]}}